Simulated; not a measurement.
{"material": "Pnma IrGe(011) on Im-3m K(110)", "family": "joints between two conductors", "design": {"substrate": "K", "film": "IrGe", "fit": 1}, "method": "One abrupt interface between two stoichiometric slabs in vacuum, at 0 K, with the film strained to the substrate. Indices are on the axes of each space group's standard setting. Each crystal was relaxed beforehand in r²SCAN+rVV10 in VASP. The learned potential PET-MAD ranked its faces and endings, and with D3 chose the arrangement, and but for magnetic metals and some other magnets set the film's thinning and inner displacements and each slab's far face, which DFT holds as they are. r²SCAN+rVV10 in our DFT code (PAW, 480 eV, dipole correction) relaxed up to 6 Å on each side of the interface, and the same atoms of each slab alone, for up to three pairs of endings. The values are those of the pair with the highest work of separation less the cost of its two cuts, which is the potential's less what the bare slabs gain in DFT.", "check_against_measurements": {"summary": "The works were compared with published values for 30 pairs. The 6 pairs of solid elements, whose values rest on estimated surface energies, were 0.27 J/m² off (root mean square), but the 24 of a metal on a carbide, nitride or boride, mostly measured as liquid drops and then raised by 28% (the median by which the solid metals' calculated surface energies exceed their liquids' measured surface tensions), were 1.3 J/m² too high on average, and their differences hardly beat predicting none (1.15 against 1.26 J/m²). The work functions of 41 faces, nearly all of elements, were 0.31 eV off, and 0.11 eV too low on average. Works between other compounds, and the distance, are unchecked. About a fifth of the library was added after this comparison: most of its magnets, ordered alloys and semimetals, every crystal of over 24 atoms, and those with Pr, Nd or a noble gas.", "properties": {"work of separation": {"bar": "missed, with an error in a change of 1.18 J/m², against a bar of 0.45 and 1.44 for predicting no change", "least_change_taken_as_resolved": "1.45 J/m²"}, "contact potential": {"bar": "missed, with an error in a change of 0.41 eV, against a bar of 0.30 and 0.82 for predicting no change", "least_change_taken_as_resolved": "0.45 eV"}}}, "warnings": ["Nothing tests how far the two crystals would react in time, or whether this interface could be grown. Other faces, endings or oxygen contents can give very different values."], "substrate": {"formula": "K", "space_group": "Im-3m", "lattice_lengths_A": [5.304, 5.304, 5.304], "face": "(110)", "cells_in_the_ending": 1, "outer_planes_before_relaxing": "K, K at 3.8 Å", "bare_work_function_eV": 2.37}, "film": {"formula": "IrGe", "space_group": "Pnma", "lattice_lengths_A": [5.56, 3.551, 6.255], "face": "(011)", "cells_in_the_ending": 1, "outer_planes_before_relaxing": "Ge₂, Ir₄ at 1.0 Å, Ge₂ at 2.0 Å", "on_the_relaxed_bare_face": "each element's outermost atom lies at a depth of 0.0 Å for Ge and 0.7 Å for Ir", "note": "The lattice lengths are the unstrained crystal's, and the bare levels the strained film's.", "bare_work_function_eV": 4.77}, "fit": "1 cell of IrGe(011) on 2 of K(110), with [100] along [001], in 39.8 Å² and 40 atoms; the film is strained by +4.3% and −4.6% in the plane and +0.7% along its normal", "values": {"work_of_separation_J_per_m2": 1.24, "shortest_distance_across_A": 3.15, "contact_potential_eV": 2.39}, "standard_errors": {}, "definitions": {"work_of_separation_J_per_m2": "The energy to part the interface into two relaxed slabs, with the film still strained.", "shortest_distance_across_A": "The shortest distance between an atom of the substrate and one of the film.", "contact_potential_eV": "The film's work function less the substrate's, on the bare faces that join."}, "search": ["the learned potential PET-MAD, with D3's dispersion, relaxed 32 placings, and has a work of separation of 1.25 J/m² for this one", "IrGe ends, before relaxing and in one cell of its face, in Ge₂, Ir₄ at 1.0 Å, Ge₂ at 2.0 Å"], "other_endings": [], "bonding": "shortest distance across 3.15 Å (Ir–K, the film's atom first); contacts within 1.17 times their covalent radii and 0.7 Å of both atoms' shortest: Ir–K 10.1 per nm² at 3.15–3.46 Å, Ge–K 10.1 per nm² at 3.34–3.54 Å", "structure": {"cell_A": [[3.062, 4.331, 0.0], [-6.125, 4.331, 0.0], [0.0, 0.0, 38.4]], "symbols": "K K K K K K K K Ge Ge Ir Ir Ir Ir Ge Ge Ge Ge Ir Ir Ir Ir Ge Ge Ge Ge Ir Ir Ir Ir Ge Ge Ge Ge Ir Ir Ir Ir Ge Ge", "substrate_atoms": 8, "positions_from_the_learned_potential_A": [[-4.59, 6.49, 6.94], [3.06, 4.33, 10.68], [-4.65, 6.38, 14.44], [1.99, 4.26, 18.44], [0.0, 6.49, 6.94], [-1.53, 4.33, 10.68], [-3.02, 2.19, 14.41], [-1.77, 5.42, 18.44], [1.33, 4.4, 31.46], [-2.12, 6.01, 31.46], [-5.52, 4.02, 30.73], [-0.98, 3.94, 30.73], [-2.89, 2.07, 30.57], [-4.4, 6.44, 30.58], [-0.54, 1.72, 29.66], [-3.28, 4.35, 29.66], [-3.26, 7.53, 28.57], [-0.48, 4.97, 28.57], [-4.01, 2.88, 27.66], [0.6, 2.89, 27.66], [-1.27, 0.97, 27.4], [-2.81, 5.28, 27.4], [-5.1, 4.91, 26.54], [-1.69, 3.24, 26.53], [-1.75, 6.54, 25.42], [0.96, 3.88, 25.42], [-2.51, 1.83, 24.54], [-4.04, 6.16, 24.55], [-5.91, 4.24, 24.32], [-1.32, 4.24, 24.31], [-3.59, 3.9, 23.42], [-0.22, 2.17, 23.42], [-0.21, 5.46, 22.28], [-3.63, 7.12, 22.29], [-0.91, 0.75, 21.46], [-2.49, 5.03, 21.46], [-4.45, 3.17, 21.22], [0.19, 3.22, 21.22], [-2.11, 2.74, 20.39], [-4.76, 5.49, 20.39]], "relaxed_positions_A": [[-4.59, 6.49, 6.94], [3.06, 4.33, 10.68], [-4.61, 6.36, 14.49], [2.15, 4.0, 18.47], [0.0, 6.49, 6.94], [-1.53, 4.33, 10.68], [-2.96, 2.2, 14.45], [-1.47, 5.38, 18.47], [1.22, 4.48, 31.46], [-2.23, 6.1, 31.46], [-5.63, 4.1, 30.73], [-1.09, 4.02, 30.73], [-3.0, 2.16, 30.58], [-4.51, 6.53, 30.58], [-0.66, 1.8, 29.66], [-3.39, 4.43, 29.66], [-3.38, 7.62, 28.57], [-0.59, 5.05, 28.57], [-4.12, 2.96, 27.66], [0.48, 2.97, 27.66], [-1.38, 1.05, 27.4], [-2.92, 5.36, 27.4], [-5.21, 5.0, 26.54], [-1.8, 3.32, 26.53], [-1.8, 6.56, 25.43], [0.92, 3.93, 25.44], [-2.56, 1.87, 24.54], [-4.09, 6.2, 24.54], [-5.97, 4.27, 24.31], [-1.37, 4.28, 24.3], [-3.65, 3.93, 23.41], [-0.27, 2.21, 23.41], [-0.2, 5.45, 22.29], [-3.61, 7.11, 22.29], [-0.93, 0.74, 21.43], [-2.49, 5.04, 21.44], [-4.44, 3.15, 21.22], [0.2, 3.21, 21.22], [-2.1, 2.74, 20.41], [-4.75, 5.48, 20.41]], "largest_force_eV_per_A": 0.04}, "run_times": ["structure search with the learned potential PET-MAD and D3 (40 atoms): 106 s on 16 vCPUs (Intel Xeon).", "r²SCAN+rVV10 relaxation of a slab in our DFT code, 2 runs (32 to 40 atoms): 43 to 74 s each on 16 vCPUs (Intel Xeon).", "r²SCAN+rVV10 single point of a slab in our DFT code, 2 runs (32 to 40 atoms): 37 to 59 s each on 16 vCPUs (Intel Xeon).", "r²SCAN+rVV10 relaxation of a slab in our DFT code (8 atoms): 25 s on 16 vCPUs (Intel Xeon).", "r²SCAN+rVV10 single point of a slab in our DFT code (8 atoms): 21 s on 16 vCPUs (Intel Xeon)."]}